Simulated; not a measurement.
{"series": "He crossing amorphous W–N", "what_changes": "the share of N", "about": "These values are gathered from the members' own records, and the series may have further members that aren't given here. A pair of members is compared in the methods that have both. The methods disagree on it if two put it in opposite orders, each by more than any stated margin, and it's otherwise too close to tell if one is within that margin. Signs are counted likewise. A percentage is null where the mean size is within the margin. Agreement between methods doesn't show that they're right.", "quantities": [{"quantity": "the solution energy at a cell's lowest site, from the element's gas (or diamond, or α-boron), in eV", "methods_and_checks": ["Plane-wave PAW DFT in VASP 6.6.1, as means over periodic cells of 100 to 120 atoms that learned potentials quenched. The learned potential PET-MAD-S 1.6 mapped the guest's sites and hops. r²SCAN chose among them, and relaxed the lowest site and the highest saddle. PBEsol and RPBE are single points on those structures, scaled to their own volumes of the host, and may themselves prefer others. No value includes vibrations, and the search can miss a lower site or chain. Between the cells of one glass, the activation energy of diffusion has a standard deviation of about 15%. The solution energy's is 0.06 eV for H in alloys and 0.2 eV in nitrides and carbides (of a typical 0.4 eV), 0.2 to 0.3 eV for N, O and F (about 10%), 0.3 to 0.4 eV for B, C and Cl (35 to 50%), and 0.2, 0.45 and 0.7 eV for He, S and Ar (about 20%). Br's is 0.7 eV, as large as its typical value. A smaller difference between two hosts may be chance. This sort of case hasn't been checked against measurements. For H in metallic glasses, the same calculation mostly gave barriers that were too high, by 30 to 80%, and too low a D."], "members": [{"member": "amorphous W₂N", "note": "The mean activation energies are over only 2 of the 3 cells. Its record lists doubts.", "r²SCAN": 0.98, "PBEsol": 0.96, "RPBE": 1.18}, {"member": "amorphous WN", "r²SCAN": 0.76, "PBEsol": 0.72, "RPBE": 0.96}], "agreement": {"margin": 0.05, "all methods": {"on_each_member's_sign": {"agree": 2, "disagree": 0}, "on_each_pair's_order": {"agree": 1, "disagree": 0}}, "PBEsol against r²SCAN": {"on_each_member's_sign": {"agree": 2, "disagree": 0}, "on_each_pair's_order": {"agree": 1, "disagree": 0}, "mean_difference": -0.03, "mean_absolute_difference_as_percent_of_the_mean_size": 3.4, "mean_absolute_difference_in_changes_between_members_as_percent_of_their_mean_size": 9.1}, "RPBE against r²SCAN": {"on_each_member's_sign": {"agree": 2, "disagree": 0}, "on_each_pair's_order": {"agree": 1, "disagree": 0}, "mean_difference": 0.2, "mean_absolute_difference_as_percent_of_the_mean_size": 23.0, "mean_absolute_difference_in_changes_between_members_as_percent_of_their_mean_size": 0.0}}}, {"quantity": "the activation energy of permeation: the highest saddle on the lowest endless chain, from the element's gas (or diamond, or α-boron), in eV", "methods_and_checks": ["Plane-wave PAW DFT in VASP 6.6.1, as means over periodic cells of 100 to 120 atoms that learned potentials quenched. The learned potential PET-MAD-S 1.6 mapped the guest's sites and hops. r²SCAN chose among them, and relaxed the lowest site and the highest saddle. PBEsol and RPBE are single points on those structures, scaled to their own volumes of the host, and may themselves prefer others. No value includes vibrations, and the search can miss a lower site or chain. Between the cells of one glass, the activation energy of diffusion has a standard deviation of about 15%. The solution energy's is 0.06 eV for H in alloys and 0.2 eV in nitrides and carbides (of a typical 0.4 eV), 0.2 to 0.3 eV for N, O and F (about 10%), 0.3 to 0.4 eV for B, C and Cl (35 to 50%), and 0.2, 0.45 and 0.7 eV for He, S and Ar (about 20%). Br's is 0.7 eV, as large as its typical value. A smaller difference between two hosts may be chance. This sort of case hasn't been checked against measurements. For H in metallic glasses, the same calculation mostly gave barriers that were too high, by 30 to 80%, and too low a D."], "members": [{"member": "amorphous W₂N", "note": "The mean activation energies are over only 2 of the 3 cells. Its record lists doubts.", "r²SCAN": 4.18, "PBEsol": 4.12, "RPBE": 4.25}, {"member": "amorphous WN", "r²SCAN": 3.71, "PBEsol": 3.71, "RPBE": 3.83}], "agreement": {"margin": 0.05, "all methods": {"on_each_member's_sign": {"agree": 2, "disagree": 0}, "on_each_pair's_order": {"agree": 1, "disagree": 0}}, "PBEsol against r²SCAN": {"on_each_member's_sign": {"agree": 2, "disagree": 0}, "on_each_pair's_order": {"agree": 1, "disagree": 0}, "mean_difference": -0.03, "mean_absolute_difference_as_percent_of_the_mean_size": 0.8, "mean_absolute_difference_in_changes_between_members_as_percent_of_their_mean_size": 12.8}, "RPBE against r²SCAN": {"on_each_member's_sign": {"agree": 2, "disagree": 0}, "on_each_pair's_order": {"agree": 1, "disagree": 0}, "mean_difference": 0.095, "mean_absolute_difference_as_percent_of_the_mean_size": 2.4, "mean_absolute_difference_in_changes_between_members_as_percent_of_their_mean_size": 10.6}}}, {"quantity": "the activation energy of diffusion: the highest saddle on the lowest endless chain, over the lowest site, in eV", "methods_and_checks": ["Plane-wave PAW DFT in VASP 6.6.1, as means over periodic cells of 100 to 120 atoms that learned potentials quenched. The learned potential PET-MAD-S 1.6 mapped the guest's sites and hops. r²SCAN chose among them, and relaxed the lowest site and the highest saddle. PBEsol and RPBE are single points on those structures, scaled to their own volumes of the host, and may themselves prefer others. No value includes vibrations, and the search can miss a lower site or chain. Between the cells of one glass, the activation energy of diffusion has a standard deviation of about 15%. The solution energy's is 0.06 eV for H in alloys and 0.2 eV in nitrides and carbides (of a typical 0.4 eV), 0.2 to 0.3 eV for N, O and F (about 10%), 0.3 to 0.4 eV for B, C and Cl (35 to 50%), and 0.2, 0.45 and 0.7 eV for He, S and Ar (about 20%). Br's is 0.7 eV, as large as its typical value. A smaller difference between two hosts may be chance. This sort of case hasn't been checked against measurements. For H in metallic glasses, the same calculation mostly gave barriers that were too high, by 30 to 80%, and too low a D."], "members": [{"member": "amorphous W₂N", "note": "The mean activation energies are over only 2 of the 3 cells. Its record lists doubts.", "r²SCAN": 3.17, "PBEsol": 3.13, "RPBE": 3.04}, {"member": "amorphous WN", "r²SCAN": 2.96, "PBEsol": 2.98, "RPBE": 2.88}], "agreement": {"margin": 0.05, "all methods": {"on_each_member's_sign": {"agree": 2, "disagree": 0}, "on_each_pair's_order": {"agree": 1, "disagree": 0}}, "PBEsol against r²SCAN": {"on_each_member's_sign": {"agree": 2, "disagree": 0}, "on_each_pair's_order": {"agree": 1, "disagree": 0}, "mean_difference": -0.01, "mean_absolute_difference_as_percent_of_the_mean_size": 1.0, "mean_absolute_difference_in_changes_between_members_as_percent_of_their_mean_size": 28.6}, "RPBE against r²SCAN": {"on_each_member's_sign": {"agree": 2, "disagree": 0}, "on_each_pair's_order": {"agree": 1, "disagree": 0}, "mean_difference": -0.105, "mean_absolute_difference_as_percent_of_the_mean_size": 3.4, "mean_absolute_difference_in_changes_between_members_as_percent_of_their_mean_size": 23.8}}}]}